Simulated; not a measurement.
{"material": "amorphous Hf₀.₈Mg₀.₂O₁.₈ on monolayer MoSe₂", "family": "amorphous insulators on monolayer channels", "design": {"channel": "MoSe2", "host": "Hf", "guest": "Mg", "share": 0.2, "nitrogen": 0}, "what": "one periodic stack of amorphous Hf₀.₈Mg₀.₂O₁.₈ and monolayer MoSe₂, with two interfaces", "formula": "Hf36Mg9Mo12H8O85Se24", "method": "A stack is periodic, with one perfect trigonal prismatic sheet of 12 formula units between the two faces of a film of the insulator. The film was melted and quenched alone by the learned potential PET-MAD, with every mass set to 25 u, and four hydrogens on each face, which extra anions balance (two H₂O in an oxide). Restraints kept it within 21 Å, the anions apart, and each hydrogen on an anion near its face. That potential, with D3's dispersion, laid the sheet on the film and set the stack's height. Then r²SCAN+rVV10 relaxed its atoms for up to about eight steps at Γ, and r²SCAN at one other k-point lined up the sheet and the film's middle by the potentials at their atoms. The insulator's edges are medians over 6 cells of the glass alone, which PET-MAD quenched and r²SCAN relaxed. They are from PBE0 with 1/ε∞ of exact exchange, in one snapshot of PET-MAD's zero-point and 300 K vibrations. The sheet is cut from the 2H crystal, as r²SCAN+rVV10 relaxes that. Its edges are the free sheet's in HSE06, each moved as spin–orbit coupling moves r²SCAN's. The code is our DFT code, but for the crystal, the spin–orbit shifts and the glass's ε∞, which are VASP's.", "check_against_measurements": {"summary": "This method failed its check, against 20 barriers for holes by photoemission on MoS₂ and WS₂ of one or more layers. A change of insulator was 1.31 eV off (root mean square), where 0.5 was allowed and predicting no change gives 1.28. The values were 1.0 eV off, and the worst, one each of TiO₂ and ZnO, 2.5 eV. Three changes of channel on silica were 0.95 eV off, against 0.57. Six conduction edges by internal photoemission were from 0.4 eV too low to 1.4 eV too high. These figures are from before hydrogen was tethered to the anions in the melt. The channel's gap, which the barrier for electrons subtracts, is unchecked, as are the density, the permittivity and the bonds.", "properties": {}}, "caveats": ["The barriers rest on the dipoles of the film's faces, which the potential and the assumed amount of hydrogen set, and the standard errors leave that out. The potential feels no long-range field, and nothing keeps a film unpolarised. So a stack's barriers are for the film's middle, between faces whose own can differ by 2 eV. An insulator that is grown on a sheet may meet it quite differently, and its screening of the sheet's gap isn't included.", "A stack has a gap if r²SCAN gives it over 0.3 eV at its one k-point. The others are averaged in, and the mean is unsound if they are the majority.", "By our own rule, a cell is partly crystallised if its cations' strongest Bragg peak is over half a perfect crystal's. Glassy ones have 0.15 to 0.4 of it, and some lie between.", "The hybrid's gaps of these glasses can miss those of real films by about 2 eV either way. Silica's is 9.9 eV against a measured 8.9 (Afanas'ev and Stesmans, 2000).", "The quick quench leaves defects in some films, such as molecules of water, or silicon with under four anions."], "this_stack": {"electron_barrier_ev": 2.3, "hole_barrier_ev": 2.09, "r2scan_gap_at_one_k_point_ev": 1.992}, "mean_of_all_stacks": {"electron_barrier_ev": 2.124, "hole_barrier_ev": 2.266, "percent_with_a_gap": 100.0}, "partly_crystallised": false, "strongest_bragg_peak_of_the_cations": 0.253, "closest_pair_across_without_hydrogen": {"atoms": "Se–O", "angstrom": 2.86}, "hydrogens_on_no_anion": 0, "oxygens_with_two_or_more_hydrogens": 0, "quench_ps": 13.8, "structure_from_learned_potential": {"lattice_angstrom": [[11.46, 0.0, 0.0], [-5.73, 9.924, 0.0], [0.0, 0.0, 24.183]], "sites_fractional": [["Mo", 0.127, 0.656, 0.0772], ["Se", 0.7893, 0.3231, 0.0115], ["Se", 0.7943, 0.3225, 0.1471], ["Mo", 0.2925, 0.9869, 0.0788], ["Se", 0.9593, 0.6545, 0.0092], ["Se", 0.9619, 0.6569, 0.1466], ["Mo", 0.1262, 0.1529, 0.0775], ["Se", 0.7942, 0.8213, 0.0084], ["Se", 0.7932, 0.8198, 0.1452], ["Mo", 0.2927, 0.4876, 0.0769], ["Se", 0.9594, 0.1545, 0.0098], ["Se", 0.9591, 0.154, 0.1455], ["Mo", 0.4601, 0.8217, 0.0774], ["Se", 0.1256, 0.4875, 0.0085], ["Se", 0.1253, 0.4884, 0.1444], ["Mo", 0.4593, 0.3202, 0.0783], ["Se", 0.128, 0.9877, 0.0092], ["Se", 0.1255, 0.9875, 0.1467], ["Mo", 0.6268, 0.6545, 0.0769], ["Se", 0.2935, 0.3202, 0.009], ["Se", 0.2914, 0.32, 0.1452], ["Mo", 0.7926, 0.9866, 0.0775], ["Se", 0.46, 0.6548, 0.0088], ["Se", 0.4599, 0.6545, 0.1446], ["Mo", 0.6249, 0.1539, 0.0792], ["Se", 0.2939, 0.8226, 0.0091], ["Se", 0.2934, 0.8201, 0.1464], ["Mo", 0.793, 0.4905, 0.0791], ["Se", 0.4585, 0.1527, 0.0108], ["Se", 0.459, 0.1545, 0.1478], ["Mo", 0.961, 0.8216, 0.0775], ["Se", 0.6258, 0.4863, 0.0096], ["Se", 0.625, 0.4888, 0.1467], ["Mo", 0.9591, 0.3213, 0.0773], ["Se", 0.627, 0.9899, 0.0094], ["Se", 0.6265, 0.9865, 0.1465], ["O", 0.8033, 0.5826, 0.7698], ["O", 0.499, 0.0562, 0.4573], ["O", 0.7426, 0.3402, 0.5988], ["Hf", 0.4963, 0.7259, 0.3737], ["O", 0.6461, 0.3705, 0.7149], ["Hf", 0.5405, 0.9599, 0.6092], ["O", 0.5755, 0.0952, 0.6791], ["O", 0.7828, 0.9354, 0.2648], ["Hf", 0.7749, 0.6715, 0.8352], ["Hf", 0.1911, 0.7345, 0.5681], ["Hf", 0.9054, 0.9935, 0.8037], ["O", 0.7627, 0.679, 0.4641], ["O", 0.9098, 0.7893, 0.3113], ["O", 0.9998, 0.2477, 0.62], ["Hf", 0.0839, 0.9508, 0.3369], ["Hf", 0.9811, 0.7445, 0.7252], ["O", 0.692, 0.0758, 0.5488], ["O", 0.36, 0.0545, 0.7426], ["Hf", 0.8307, 0.4136, 0.7466], ["O", 0.8904, 0.0472, 0.4879], ["O", 0.2569, 0.0967, 0.5034], ["O", 0.413, 0.4642, 0.7169], ["O", 0.0987, 0.1118, 0.3005], ["Hf", 0.6776, 0.2487, 0.5223], ["Hf", 0.9299, 0.6673, 0.4916], ["Mg", 0.1319, 0.623, 0.418], ["Mg", 0.4478, 0.8667, 0.4626], ["O", 0.407, 0.3314, 0.4285], ["Hf", 0.9672, 0.2758, 0.8429], ["O", 0.7555, 0.2277, 0.4492], ["O", 0.8082, 0.9541, 0.7293], ["O", 0.9625, 0.2976, 0.5229], ["O", 0.1267, 0.6927, 0.4923], ["Hf", 0.4692, 0.6605, 0.5406], ["Hf", 0.6235, 0.5413, 0.7148], ["O", 0.7849, 0.6972, 0.678], ["O", 0.9454, 0.8345, 0.7971], ["O", 0.2484, 0.4261, 0.3576], ["Mg", 0.3293, 0.0805, 0.5697], ["O", 0.9648, 0.5401, 0.3054], ["Mg", 0.9171, 0.5065, 0.6139], ["O", 0.9724, 0.6769, 0.5759], ["Hf", 0.3557, 0.6174, 0.6926], ["Hf", 0.2543, 0.3361, 0.7702], ["O", 0.207, 0.9035, 0.594], ["O", 0.3463, 0.538, 0.6132], ["Hf", 0.7377, 0.8397, 0.6569], ["O", 0.8448, 0.1567, 0.3663], ["O", 0.4016, 0.3198, 0.2947], ["O", 0.183, 0.4051, 0.8389], ["O", 0.5596, 0.9325, 0.7698], ["O", 0.5321, 0.5361, 0.5283], ["O", 0.5114, 0.1137, 0.5779], ["O", 0.7312, 0.021, 0.6461], ["O", 0.9546, 0.9541, 0.4007], ["O", 0.2746, 0.5182, 0.5042], ["Hf", 0.7186, 0.0788, 0.7286], ["Hf", 0.8685, 0.0984, 0.5724], ["O", 0.2981, 0.485, 0.2438], ["O", 0.3826, 0.8112, 0.6682], ["O", 0.596, 0.5994, 0.7979], ["O", 0.4595, 0.7263, 0.8719], ["Mg", 0.0138, 0.8664, 0.5954], ["O", 0.8834, 0.9373, 0.5981], ["O", 0.55, 0.437, 0.6387], ["O", 0.3278, 0.7005, 0.4119], ["Hf", 0.7718, 0.8499, 0.4463], ["O", 0.0514, 0.9047, 0.6786], ["O", 0.7736, 0.5347, 0.8849], ["O", 0.4952, 0.1774, 0.3666], ["O", 0.8535, 0.2681, 0.9048], ["O", 0.7779, 0.4708, 0.499], ["Hf", 0.5805, 0.3579, 0.3207], ["Hf", 0.3036, 0.4289, 0.4336], ["O", 0.394, 0.8157, 0.5472], ["Mg", 0.2272, 0.0634, 0.6928], ["O", 0.513, 0.685, 0.2941], ["O", 0.0519, 0.1938, 0.7775], ["O", 0.5563, 0.9278, 0.3792], ["O", 0.1239, 0.2425, 0.4475], ["Hf", 0.8599, 0.6102, 0.3416], ["O", 0.9204, 0.4193, 0.8185], ["Mg", 0.7171, 0.7483, 0.2923], ["O", 0.7411, 0.838, 0.8426], ["Hf", 0.9273, 0.3588, 0.3258], ["O", 0.2286, 0.2895, 0.5728], ["O", 0.3625, 0.266, 0.8054], ["O", 0.9879, 0.107, 0.8771], ["O", 0.9801, 0.6678, 0.409], ["O", 0.3593, 0.6915, 0.7697], ["O", 0.8648, 0.2726, 0.7144], ["O", 0.5326, 0.2848, 0.499], ["O", 0.6835, 0.4655, 0.3873], ["O", 0.3776, 0.961, 0.8336], ["O", 0.6995, 0.7964, 0.3723], ["O", 0.1085, 0.5457, 0.6005], ["Hf", 0.0825, 0.0449, 0.4657], ["O", 0.8112, 0.113, 0.8062], ["Hf", 0.9419, 0.2381, 0.443], ["Hf", 0.7413, 0.3451, 0.8766], ["O", 0.9381, 0.559, 0.6914], ["O", 0.5463, 0.2308, 0.8899], ["Hf", 0.3514, 0.8736, 0.7485], ["O", 0.2051, 0.2267, 0.6964], ["O", 0.5867, 0.7943, 0.6], ["O", 0.206, 0.0336, 0.4036], ["O", 0.1556, 0.771, 0.7495], ["O", 0.0183, 0.4177, 0.402], ["O", 0.665, 0.2604, 0.7992], ["O", 0.1957, 0.8872, 0.3017], ["Mg", 0.0363, 0.2696, 0.6976], ["O", 0.0219, 0.2913, 0.2803], ["O", 0.5846, 0.8035, 0.4782], ["Hf", 0.3915, 0.1483, 0.4403], ["Hf", 0.4613, 0.1667, 0.8151], ["Hf", 0.6355, 0.1222, 0.3843], ["O", 0.3675, 0.1832, 0.6373], ["O", 0.1881, 0.4491, 0.7162], ["Hf", 0.3459, 0.3515, 0.6382], ["Hf", 0.5505, 0.7601, 0.7997], ["O", 0.4944, 0.5748, 0.4189], ["O", 0.722, 0.2796, 0.3185], ["Hf", 0.2298, 0.3223, 0.2923], ["Hf", 0.1401, 0.4009, 0.5668], ["Hf", 0.604, 0.4773, 0.4649], ["O", 0.9882, 0.8704, 0.5071], ["Mg", 0.9164, 0.094, 0.3025], ["O", 0.6957, 0.5433, 0.2879], ["O", 0.5678, 0.7117, 0.7079], ["Hf", 0.5728, 0.2601, 0.6449], ["H", 0.1833, 0.8148, 0.2781], ["H", 0.7189, 0.9436, 0.2419], ["H", 0.2349, 0.51, 0.23], ["H", 0.4385, 0.6161, 0.2717], ["H", 0.2315, 0.4992, 0.8494], ["H", 0.4087, 0.9285, 0.8637], ["H", 0.5033, 0.7385, 0.9071], ["H", 0.947, 0.0746, 0.9128]]}, "structure_after_r2scan": {"lattice_angstrom": [[11.46, 0.0, 0.0], [-5.73, 9.924, 0.0], [0.0, 0.0, 24.183]], "sites_fractional": [["Mo", 0.0544, 0.6386, 0.0774], ["Se", 0.7228, 0.3092, 0.0089], ["Se", 0.7201, 0.306, 0.1455], ["Mo", 0.2205, 0.9723, 0.0769], ["Se", 0.8887, 0.6399, 0.0089], ["Se", 0.8879, 0.6392, 0.1464], ["Mo", 0.0527, 0.1361, 0.0771], ["Se", 0.7213, 0.8051, 0.0076], ["Se", 0.7183, 0.8026, 0.1447], ["Mo", 0.2206, 0.4718, 0.077], ["Se", 0.8871, 0.1379, 0.009], ["Se", 0.8861, 0.1375, 0.1457], ["Mo", 0.388, 0.8075, 0.0751], ["Se", 0.0543, 0.4721, 0.0084], ["Se", 0.0549, 0.4722, 0.1463], ["Mo", 0.3878, 0.3048, 0.0764], ["Se", 0.0536, 0.9711, 0.008], ["Se", 0.0541, 0.9712, 0.1464], ["Mo", 0.5531, 0.6373, 0.0757], ["Se", 0.2197, 0.3041, 0.0081], ["Se", 0.2196, 0.3021, 0.1447], ["Mo", 0.7196, 0.9715, 0.0766], ["Se", 0.3858, 0.6376, 0.0073], ["Se", 0.3894, 0.6433, 0.1432], ["Mo", 0.5539, 0.1393, 0.076], ["Se", 0.2189, 0.8053, 0.0076], ["Se", 0.2224, 0.8061, 0.1453], ["Mo", 0.7206, 0.4741, 0.0772], ["Se", 0.3864, 0.138, 0.0075], ["Se", 0.3881, 0.1388, 0.1454], ["Mo", 0.8881, 0.8055, 0.0773], ["Se", 0.5539, 0.471, 0.0072], ["Se", 0.5527, 0.4724, 0.1457], ["Mo", 0.8883, 0.3059, 0.0772], ["Se", 0.5553, 0.974, 0.0066], ["Se", 0.5532, 0.9725, 0.1448], ["O", 0.8186, 0.5876, 0.7703], ["O", 0.5174, 0.0582, 0.4567], ["O", 0.7623, 0.3481, 0.5999], ["Hf", 0.5205, 0.7296, 0.3735], ["O", 0.6631, 0.3753, 0.7154], ["Hf", 0.5602, 0.9671, 0.6084], ["O", 0.5945, 0.1014, 0.6785], ["O", 0.8114, 0.9374, 0.2669], ["Hf", 0.7893, 0.6754, 0.8357], ["Hf", 0.2114, 0.7418, 0.568], ["Hf", 0.9222, 0.9995, 0.805], ["O", 0.7834, 0.6804, 0.4616], ["O", 0.9327, 0.7893, 0.3129], ["O", 0.0187, 0.2532, 0.6209], ["Hf", 0.108, 0.9502, 0.3372], ["Hf", 0.9969, 0.7499, 0.7263], ["O", 0.713, 0.0831, 0.5496], ["O", 0.3784, 0.0582, 0.7422], ["Hf", 0.8462, 0.419, 0.7479], ["O", 0.9121, 0.0545, 0.4889], ["O", 0.2759, 0.1033, 0.5032], ["O", 0.4298, 0.4692, 0.7184], ["O", 0.1259, 0.1112, 0.3008], ["Hf", 0.7003, 0.2583, 0.5228], ["Hf", 0.9495, 0.6705, 0.4906], ["Mg", 0.1542, 0.6272, 0.4177], ["Mg", 0.4702, 0.87, 0.4624], ["O", 0.4233, 0.3349, 0.4295], ["Hf", 0.9797, 0.2806, 0.8447], ["O", 0.7748, 0.2331, 0.4498], ["O", 0.8227, 0.9571, 0.7309], ["O", 0.9818, 0.3059, 0.5241], ["O", 0.1479, 0.6975, 0.492], ["Hf", 0.4903, 0.6642, 0.5403], ["Hf", 0.6406, 0.5461, 0.7151], ["O", 0.8022, 0.7016, 0.6781], ["O", 0.9612, 0.84, 0.7975], ["O", 0.2716, 0.4266, 0.3555], ["Mg", 0.348, 0.0879, 0.5698], ["O", 0.9884, 0.5394, 0.3058], ["Mg", 0.9381, 0.514, 0.6151], ["O", 0.9924, 0.6828, 0.5749], ["Hf", 0.3724, 0.6225, 0.6921], ["Hf", 0.2715, 0.3414, 0.7717], ["O", 0.2248, 0.9103, 0.5929], ["O", 0.3667, 0.5429, 0.6132], ["Hf", 0.7554, 0.8446, 0.6573], ["O", 0.8641, 0.1594, 0.3691], ["O", 0.4243, 0.3227, 0.2925], ["O", 0.1965, 0.4109, 0.8392], ["O", 0.5762, 0.9383, 0.769], ["O", 0.5595, 0.5451, 0.5294], ["O", 0.5306, 0.1211, 0.5775], ["O", 0.7498, 0.0256, 0.6468], ["O", 0.976, 0.9692, 0.3975], ["O", 0.2953, 0.5218, 0.5048], ["Hf", 0.7356, 0.0843, 0.7289], ["Hf", 0.8885, 0.1042, 0.573], ["O", 0.3132, 0.483, 0.2417], ["O", 0.3983, 0.8159, 0.668], ["O", 0.6125, 0.606, 0.7975], ["O", 0.4789, 0.7434, 0.8711], ["Mg", 0.0307, 0.8702, 0.5949], ["O", 0.9016, 0.9418, 0.5984], ["O", 0.5666, 0.4423, 0.6396], ["O", 0.3502, 0.6988, 0.4126], ["Hf", 0.7974, 0.8548, 0.4469], ["O", 0.0675, 0.9081, 0.6786], ["O", 0.7794, 0.534, 0.8847], ["O", 0.5165, 0.1834, 0.3671], ["O", 0.8656, 0.2732, 0.9067], ["O", 0.7997, 0.4748, 0.4985], ["Hf", 0.6025, 0.3594, 0.3189], ["Hf", 0.3216, 0.4342, 0.4324], ["O", 0.4142, 0.8217, 0.5469], ["Mg", 0.2444, 0.0667, 0.6931], ["O", 0.5351, 0.6857, 0.2938], ["O", 0.0681, 0.1984, 0.779], ["O", 0.5781, 0.9308, 0.3791], ["O", 0.1443, 0.2494, 0.4483], ["Hf", 0.8813, 0.6087, 0.3408], ["O", 0.9317, 0.4223, 0.8203], ["Mg", 0.7397, 0.7486, 0.2927], ["O", 0.7569, 0.8435, 0.8428], ["Hf", 0.949, 0.3572, 0.3261], ["O", 0.2457, 0.2932, 0.5745], ["O", 0.3775, 0.2686, 0.8059], ["O", 0.9995, 0.1118, 0.8794], ["O", 0.0028, 0.6723, 0.4082], ["O", 0.3773, 0.6955, 0.7696], ["O", 0.8815, 0.2788, 0.7157], ["O", 0.5545, 0.2898, 0.4974], ["O", 0.702, 0.4689, 0.3862], ["O", 0.3908, 0.9601, 0.8335], ["O", 0.7219, 0.7988, 0.373], ["O", 0.1313, 0.5541, 0.6015], ["Hf", 0.1041, 0.0529, 0.4643], ["O", 0.8267, 0.1182, 0.8068], ["Hf", 0.961, 0.2439, 0.4445], ["Hf", 0.7494, 0.3448, 0.8785], ["O", 0.9555, 0.5643, 0.6927], ["O", 0.5543, 0.2266, 0.8913], ["Hf", 0.3673, 0.8768, 0.7489], ["O", 0.2229, 0.23, 0.6987], ["O", 0.6061, 0.7998, 0.5998], ["O", 0.2254, 0.0316, 0.4047], ["O", 0.1712, 0.7765, 0.7506], ["O", 0.0417, 0.4214, 0.4023], ["O", 0.6767, 0.2634, 0.8002], ["O", 0.2226, 0.8912, 0.3014], ["Mg", 0.0525, 0.2744, 0.6988], ["O", 0.042, 0.2853, 0.2827], ["O", 0.6087, 0.8081, 0.478], ["Hf", 0.4117, 0.1523, 0.4402], ["Hf", 0.474, 0.1669, 0.8163], ["Hf", 0.6552, 0.1251, 0.385], ["O", 0.3854, 0.1884, 0.6379], ["O", 0.2054, 0.4531, 0.7152], ["Hf", 0.3623, 0.3555, 0.6403], ["Hf", 0.5702, 0.768, 0.7988], ["O", 0.5151, 0.5781, 0.4201], ["O", 0.7438, 0.2817, 0.3191], ["Hf", 0.2502, 0.3206, 0.2905], ["Hf", 0.1604, 0.4076, 0.5676], ["Hf", 0.622, 0.4818, 0.4638], ["O", 0.9998, 0.8741, 0.5033], ["Mg", 0.9403, 0.087, 0.3112], ["O", 0.7199, 0.5446, 0.2862], ["O", 0.5847, 0.7165, 0.7071], ["Hf", 0.5909, 0.2659, 0.6451], ["H", 0.2173, 0.8199, 0.279], ["H", 0.7525, 0.9519, 0.2432], ["H", 0.2481, 0.5089, 0.2316], ["H", 0.4618, 0.6168, 0.2711], ["H", 0.2443, 0.505, 0.8498], ["H", 0.4202, 0.9251, 0.8634], ["H", 0.5267, 0.7582, 0.9054], ["H", 0.9542, 0.0779, 0.9143]]}, "definitions": "The barrier for holes is the channel's valence edge less the insulator's, and that for electrons is the insulator's conduction edge less the channel's. By our own rule, the glass's valence edge passes over one filled level for every 20 anions, which in oxides usually puts it 0.2 to 0.7 eV under the highest, and with nitrogen can put it further. Its conduction edge passes over up to as many empty levels that are spread over fewer than ten atoms.", "run_times": ["r²SCAN and HSE06 on the channel in our DFT code, 2 runs (3 to 12 atoms): 10 to 58 s each on 16 vCPUs (AMD EPYC).", "melt, quench and vibrations of the glass with PET-MAD, 6 runs (98 atoms): 1,162 to 2,651 s each on 4 vCPUs (AMD EPYC, Intel Xeon).", "r²SCAN relaxation of the glass in our DFT code, 6 runs (98 atoms): 187 to 298 s each on 16 vCPUs (AMD EPYC).", "levels of the glass in our DFT code, once with HSE06 and twice with dielectric-dependent PBE0, 6 runs (98 atoms): 358 to 426 s each on 16 vCPUs (AMD EPYC).", "melt and quench of the film with PET-MAD, 16 runs (138 atoms): 1,072 to 2,748 s each on 4 vCPUs (AMD EPYC, Intel Xeon).", "relaxation of the sheet on the film with PET-MAD and D3, 16 runs (174 atoms): 331 to 861 s each on 4 vCPUs (AMD EPYC, Intel Xeon).", "r²SCAN+rVV10 relaxation of the stack in our DFT code, 16 runs (174 atoms): 94 to 286 s each on 16 vCPUs (AMD EPYC, Intel Xeon)."]}